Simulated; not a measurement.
{"formula": "KNF6", "space_group": "R-3m", "property": "phonon spectrum", "method": {"name": "harmonic phonons by finite displacements in r²SCAN", "program": "Our DFT code for the forces and phonopy 4.13 for the interpolation, with our own scripts for the force constants and sums", "known_error": "In our tests of r²SCAN, 11 of 136 crystals with a measured structure had an imaginary mode, and in 7 crystals whose lowest mode was at 20i to 73i cm⁻¹, VASP's lay within 9 cm⁻¹ of it."}, "notes": ["The force constants are from frozen waves at 4 distinct wavevectors, on a superlattice that is at least 10 Å across.", "The LO–TO splitting is from Born charges and ε∞ found by perturbation theory in our DFT code with r²SCAN.", "The optical frequencies at Γ are without the shift of the longitudinal modes.", "The zone's boundary is listed only where a wave doubles the cell.", "The dispersion's lines are in the reciprocal axes of the conventional cell, and run from Γ up to the wave that doubles the primitive cell. A point with * is interpolated, which is least sure for the lowest branches, and can make a real mode imaginary. At ζ = 0 the longitudinal modes have their shift for that direction.", "A negative frequency is an imaginary one.", "Wavevectors q are in the reciprocal axes of the conventional cell.", "The remaining notes are on the crystal's structure and ground state.", "The gap of a halide in r²SCAN is typically 25 to 35% too narrow, by our tests."], "caution": "Some of these results are doubtful; see the notes after them.", "structure": {"cell": {"a": 5.112, "c": 13.491}, "sites": [["K", "3a", 0, 0, 0], ["N", "3b", 0, 0, 0.5], ["F", "18h", 0.1442, 0.8558, 0.4333]], "relaxed_in": "r²SCAN", "starting_structure": "a calculated one, made by putting other elements into a structure from the Materials Project or the Crystallography Open Database and relaxing it with the learned potential PET-OMat"}, "values": {"has_imaginary_modes": true, "most_imaginary_frequency_cm-1": -46, "most_imaginary_at": "q = (0, 0, 3/2)", "highest_frequency_cm-1": 814, "optical_frequencies_at_gamma_cm-1": [22, 22, 61, 77, 114, 114, 276, 276, 329, 329, 340, 345, 376, 376, 483, 493, 493, 596, 689, 689, 707], "highest_longitudinal_frequency_at_gamma_cm-1": 809, "frequencies_at_zone_boundary_cm-1": {"q = (0, 0, 3/2)": [-46, -46, 54, 54, 78, 110, 110, 111, 117, 329, 329, 340, 341, 341, 344, 344, 453, 482, 493, 493, 592, 715, 715, 814], "q = (0, 1/2, 1)": [-28, -13, 36, 57, 59, 92, 92, 101, 106, 314, 326, 331, 343, 344, 354, 397, 430, 480, 490, 493, 592, 690, 716, 774], "q = (1/2, 0, 1/2)": [33, 40, 58, 69, 72, 80, 96, 118, 130, 284, 315, 326, 331, 343, 375, 394, 426, 480, 490, 493, 593, 690, 690, 777]}, "dispersion_cm-1": {"(ζ, 0, 0)": {"ζ = 0": [0, 0, 0, 22, 22, 61, 77, 114, 139, 276, 328, 329, 340, 345, 376, 376, 429, 483, 493, 493, 596, 689, 707, 791], "ζ = 3/8*": [-12, 32, 40, 54, 76, 83, 93, 116, 123, 290, 322, 328, 329, 343, 375, 393, 426, 481, 491, 493, 594, 691, 693, 777], "ζ = 3/4*": [-34, -12, 51, 62, 79, 88, 95, 109, 117, 308, 326, 329, 338, 341, 366, 383, 435, 481, 491, 493, 593, 704, 729, 768], "ζ = 1*": [-46, -46, 50, 50, 77, 95, 113, 113, 119, 315, 315, 331, 331, 340, 361, 361, 452, 483, 493, 493, 593, 708, 708, 812], "ζ = 9/8*": [-43, -37, 49, 56, 79, 93, 105, 111, 112, 318, 320, 332, 332, 340, 359, 367, 448, 482, 492, 493, 593, 710, 711, 800], "ζ = 3/2": [-28, -13, 36, 57, 59, 92, 92, 101, 106, 314, 326, 331, 343, 344, 354, 397, 430, 480, 490, 493, 592, 690, 716, 774]}, "(ζ, ζ, 0)": {"ζ = 0": [0, 0, 0, 22, 22, 61, 77, 114, 139, 276, 328, 329, 340, 345, 376, 376, 429, 483, 493, 493, 596, 689, 707, 791], "ζ = 1/6*": [14, 27, 27, 37, 75, 76, 85, 117, 129, 286, 327, 328, 328, 342, 376, 389, 426, 482, 492, 492, 594, 691, 696, 779], "ζ = 1/4*": [18, 29, 38, 54, 78, 92, 92, 116, 118, 299, 321, 328, 328, 343, 375, 401, 418, 481, 492, 492, 593, 689, 704, 763], "ζ = 1/3*": [-14, 33, 47, 70, 74, 82, 93, 112, 113, 308, 327, 328, 331, 343, 372, 406, 415, 480, 491, 492, 592, 689, 729, 743], "ζ = 11/24*": [-29, 11, 41, 58, 59, 88, 94, 103, 107, 313, 326, 331, 343, 343, 356, 397, 429, 480, 490, 493, 592, 690, 718, 770], "ζ = 1/2": [-28, -13, 36, 57, 59, 92, 92, 101, 106, 314, 326, 331, 343, 344, 354, 397, 430, 480, 490, 493, 592, 690, 716, 774]}, "(0, 0, ζ)": {"ζ = 0": [0, 0, 0, 22, 22, 77, 114, 114, 124, 276, 276, 329, 329, 340, 376, 376, 449, 483, 493, 493, 596, 689, 689, 809], "ζ = 3/8*": [-27, -27, 32, 32, 43, 77, 115, 115, 123, 283, 283, 330, 330, 340, 374, 374, 450, 483, 493, 493, 596, 693, 693, 810], "ζ = 3/4*": [-42, -42, 44, 44, 77, 78, 114, 114, 120, 301, 301, 330, 330, 340, 367, 367, 451, 483, 493, 493, 594, 702, 702, 811], "ζ = 9/8*": [-46, -46, 52, 52, 77, 102, 112, 112, 118, 322, 322, 332, 332, 340, 357, 357, 452, 482, 493, 493, 593, 711, 711, 813], "ζ = 5/4*": [-46, -46, 53, 53, 78, 106, 111, 111, 118, 326, 326, 333, 333, 340, 352, 352, 453, 482, 493, 493, 592, 713, 713, 813], "ζ = 3/2": [-46, -46, 54, 54, 78, 110, 110, 111, 117, 329, 329, 340, 341, 341, 344, 344, 453, 482, 493, 493, 592, 715, 715, 814]}}, "density_of_states": {"bin_width_cm-1": 50, "percent_of_modes": [8, 17, 9, 0, 0, 1, 20, 7, 5, 13, 0, 4, 0, 4, 5, 4, 0], "percent_imaginary": 3.8}, "mean_frequency_cm-1": null, "zero_point_energy_meV_per_atom": null, "vibrational_entropy_J_per_K_mol_atoms": null, "isochoric_heat_capacity_J_per_K_mol_atoms": null}, "ground_state": {"method": "r²SCAN", "program": "our DFT code", "energy_above_hull_meV_per_atom": 251, "magnetic_order": "none"}, "notes_on_the_results": {"notes": ["There are imaginary modes at 2 of the 4 wavevectors that were calculated. The lowest calculated mode is 46i cm⁻¹ at q = (0, 0, 3/2). It has 90% of its kinetic energy on F. F moves furthest. So the crystal would distort at 0 K, unless zero-point motion prevents it. Heat can make such a structure stable, which harmonic phonons can't show.", "The sums over the modes don't count as values, since they need every mode to be real. With every imaginary mode, which is 3.8% of all, taken as a real one of the same size, the sums over the zone give a mean frequency of 320 cm⁻¹, a zero-point energy of 59.6 meV per atom, and at 298 K an entropy of 27.8 and a heat capacity of 19.6 J/(K·mol of atoms). The lowest gap in the spectrum runs from 139 to 276 cm⁻¹."]}, "run_times": {"this_property": ["Our DFT code, r²SCAN single point, 9 runs (8 atoms, 6×6×6 k-mesh): 12 to 24 s each on 4 vCPUs (Intel Xeon), summing to 3.4 min.", "Our DFT code, r²SCAN single point, 19 runs (16 atoms, 108 k-points): 8 to 25 s each on 16 vCPUs (Intel Xeon), summing to 4.4 min.", "Our DFT code, r²SCAN DFPT permittivity and Born charges with their ground state (8 atoms, 162 k-points, further k-points of its own for the field's response): 10 s on 16 vCPUs (Intel Xeon).", "phonopy, phonon spectrum and thermal properties from given force constants (8 atoms): 3 s on 4 vCPUs (Intel Xeon).", "phonopy, phonon density of states from given force constants (8 atoms): 2 s on 4 vCPUs (Intel Xeon).", "phonopy, phonon dispersion from given force constants (8 atoms): 1 s on 4 vCPUs (Intel Xeon).", "Together these used 87 vCPU-minutes."]}}